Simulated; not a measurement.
{"series": "desorption of a radical, as the face changes (reaction: Cl* → Cl(g); crystal: InP; cover of the other sites: none; other atom's group: nothing; at a surface In atom)", "what_changes": "the face", "about": "These values are gathered from the members' own records, and the series may have further members that aren't given here. A pair of members is compared in the methods that have both. The methods disagree on it if two put it in opposite orders, each by more than any stated margin, and it's otherwise too close to tell if one is within that margin. Signs are counted likewise. A percentage is null where the mean size is within the margin. Agreement between methods doesn't show that they're right.", "quantities": [{"quantity": "the desorption energy, in eV", "methods_and_checks": ["Plane-wave PAW DFT on slabs in the DFT code, with no zero-point terms. A learned potential proposed the structures, r²SCAN+rVV10 converged them, and any other method is a single point on those. Too few measurements were found to check this sort of step. Against the measured barrier to methyl's desorption from GaAs(001), whose face and coverage needn't be ours, r²SCAN+rVV10 was 0.37 eV too low (19% of its size). On the same structures the error was 0.26 eV (13%) in HSE06-D3(BJ), 0.36 eV (18%) in rev-vdW-DF2, 0.74 eV (38%) in RPBE. RPBE has no dispersion term, so can put a state that dispersion binds, as it does a large adsorbed molecule, far too high. The methods' agreement is therefore also counted without it."], "members": [{"member": "(001)-2×4 with mixed dimers", "r²SCAN+rVV10": 2.81, "HSE06-D3(BJ)": 2.7, "rev-vdW-DF2": 2.78, "RPBE": 2.63}, {"member": "(110)", "r²SCAN+rVV10": 2.53, "HSE06-D3(BJ)": 2.45, "rev-vdW-DF2": 2.43, "RPBE": 2.06}, {"member": "(111)A-2×2", "r²SCAN+rVV10": 2.72, "HSE06-D3(BJ)": 2.44, "rev-vdW-DF2": 2.73, "RPBE": 2.49}], "agreement": {"margin": 0.03, "all methods but RPBE": {"on_each_member's_sign": {"agree": 3, "disagree": 0}, "on_each_pair's_order": {"agree": 2, "disagree": 0, "too_close_to_tell": 1}}, "all methods": {"on_each_member's_sign": {"agree": 3, "disagree": 0}, "on_each_pair's_order": {"agree": 2, "disagree": 0, "too_close_to_tell": 1}}, "HSE06-D3(BJ) against r²SCAN+rVV10": {"on_each_member's_sign": {"agree": 3, "disagree": 0}, "on_each_pair's_order": {"agree": 2, "disagree": 0, "too_close_to_tell": 1}, "mean_difference": -0.157, "mean_absolute_difference_as_percent_of_the_mean_size": 5.8, "mean_absolute_difference_in_changes_between_members_as_percent_of_their_mean_size": 71.4}, "rev-vdW-DF2 against r²SCAN+rVV10": {"on_each_member's_sign": {"agree": 3, "disagree": 0}, "on_each_pair's_order": {"agree": 3, "disagree": 0}, "mean_difference": -0.04, "mean_absolute_difference_as_percent_of_the_mean_size": 1.7, "mean_absolute_difference_in_changes_between_members_as_percent_of_their_mean_size": 39.3}, "RPBE against r²SCAN+rVV10": {"on_each_member's_sign": {"agree": 3, "disagree": 0}, "on_each_pair's_order": {"agree": 3, "disagree": 0}, "mean_difference": -0.293, "mean_absolute_difference_as_percent_of_the_mean_size": 10.9, "mean_absolute_difference_in_changes_between_members_as_percent_of_their_mean_size": 103.6}}}]}